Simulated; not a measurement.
{"formula": "YGa5Al", "space_group": "P4/mmm", "property": "plasma frequency and Fermi velocity", "method": {"name": "r²SCAN", "program": "The DFT code and BoltzTraP2 26.3.1", "known_error": "In our tests on 28 metals, its plasma frequencies missed the measured ones by 13% in the median and were mostly too high, most of all in the magnets Fe and FeSn, at 1.7 and 2.6 times the measured."}, "notes": ["BoltzTraP2 interpolated the bands from 354 irreducible k-points. The sums over the Fermi surface are at 300 K, without spin–orbit coupling. The plasma frequency is Drude's, unscreened. All electrons are taken to have one mean free path λ, which isn't calculated. Correlations that make electrons heavier are left out."], "structure": {"cell": {"a": 4.092, "c": 8.018}, "sites": [["Y", "1a", 0, 0, 0], ["Ga", "1c", 0.5, 0.5, 0], ["Ga", "4i", 0, 0.5, 0.2855], ["Al", "1d", 0.5, 0.5, 0.5]], "relaxed_in": "r²SCAN", "starting_structure": "a calculated one from the Alexandria database"}, "values": {"plasma_frequency_eV": 6.13, "rms_fermi_velocity_1e5_m_per_s": 8.82, "resistivity_times_mean_free_path_1e-16_ohm_m2": 12.2, "lowest_plasma_frequency_eV": 5.57, "highest_plasma_frequency_eV": 6.39, "resistivity_times_mean_free_path_along_best_axis_1e-16_ohm_m2": 11.7, "resistivity_times_mean_free_path_along_worst_axis_1e-16_ohm_m2": 13.4}, "ground_state": {"method": "r²SCAN", "program": "dft", "energy_above_hull_meV_per_atom": 120, "magnetic_order": "none"}, "notes_on_the_results": {"notes": ["The plasma frequency is 6.39 eV in the ab plane and 5.57 along c, with a root mean square of 6.13. On their own k-mesh, these sums have 0.35 states per eV and atom at the Fermi level.", "The resistivity times λ is 11.7 × 10⁻¹⁶ Ω m² in the ab plane and 13.4 along c, with a harmonic mean of 12.2."]}, "run_times": {"this_property": ["r²SCAN single point with band energies, 2 runs (7 atoms, 384 k-points): 15 s (bands at 65 k-points) and 17 s (bands at 160 k-points) on 4 vCPUs (Intel Xeon).", "r²SCAN single point with band energies, 3 runs (7 atoms, 384 k-points): from 6 s to 11 s (both of those: bands at 320 k-points) on 16 vCPUs (Intel Xeon), summing to 27 s.", "BoltzTraP2, band interpolation and Boltzmann transport, 3 runs (7 atoms, 6 bands): from 12 s (65 irreducible k-points) to 20 s (354 irreducible k-points) on 4 vCPUs (AMD EPYC), summing to 45 s.", "Together these used 12 vCPU-minutes."]}}